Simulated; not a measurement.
{"formula": "W5O11(PO4)2", "space_group": "P2_1", "property": "magnetic ground state among collinear orders", "method": {"name": "r²SCAN+U (U = 3 eV on W)", "program": "dft", "known_error": "On oxides and halides with a U in our tests, it told rightly whether a magnet has a net moment or is an antiferromagnet in 158 of 184, missed measured ordered moments by 0.3 μB on average, and gave an order to 10 of 11 that really have none. Its competing phases and elements may have used any of our builds. Put on one zero, their energies agreed within 0.13 meV per atom in nine of ten, but about one magnetic run in fifty ended in another state."}, "notes": ["The moments are spins alone, and a site's is that within a sphere whose radius is about 0.4 of its atom's shortest bond. That holds only a third to three quarters of a 4d or 5d ion's spin.", "A label such as W1 counts that element's sites, in the structure's order.", "The values with spin–orbit coupling rest on a further run, with no atom moved and the spins started along c. All the others leave it out.", "The polarisation is averaged over about 0.1 eV.", "The magnetic orders were compared without spin–orbit coupling, which is strong on W, and can change which is lowest.", "A U can give moments to a compound with one d electron that really has none, as it does the metal SrVO₃, and VO₂, whose ions really pair."], "caution": "Some of these results are doubtful; see the notes after them.", "structure": {"cell": {"a": 6.596, "b": 5.308, "c": 20.656, "beta": 96.08}, "sites": [["W", "2a", 0.0277, 0, 0.1112], ["W", "2a", 0.0397, 0.4858, 0.6084], ["W", "2a", 0.3222, 0.9972, 0.9647], ["W", "2a", 0.3505, 0.9841, 0.5376], ["W", "2a", 0.3888, 0.497, 0.1834], ["P", "2a", 0.2477, 0.4752, 0.3407], ["P", "2a", 0.2891, 0.5072, 0.765], ["O", "2a", 0.1129, 0.4986, 0.8077], ["O", "2a", 0.1123, 0.6901, 0.3595], ["O", "2a", 0.1227, 0.7766, 0.9194], ["O", "2a", 0.1477, 0.2189, 0.3489], ["O", "2a", 0.1468, 0.9872, 0.4652], ["O", "2a", 0.1624, 0.2766, 0.9277], ["O", "2a", 0.1774, 0.9989, 0.0399], ["O", "2a", 0.1794, 0.7585, 0.5827], ["O", "2a", 0.1951, 0.7202, 0.15], ["O", "2a", 0.2022, 0.4758, 0.6939], ["O", "2a", 0.2126, 0.2641, 0.5745], ["O", "2a", 0.2323, 0.2246, 0.1584], ["O", "2a", 0.2817, 0.5072, 0.2693], ["O", "2a", 0.3967, 0.7621, 0.772], ["O", "2a", 0.4367, 0.2908, 0.7823], ["O", "2a", 0.4533, 0.4846, 0.3824], ["O", "2a", 0.47, 0.9953, 0.8873], ["O", "2a", 0.4792, 0.719, 0.9959], ["O", "2a", 0.4834, 0.7081, 0.5038]], "relaxed_in": "r²SCAN+U (U = 3 eV on W)", "starting_structure": "a measured one from the Crystallography Open Database"}, "values": {"magnetic_order": "ferrimagnetic", "kind_of_order_is_decided_in_this_method": false, "net_moment_μB_per_formula_unit": 0.24, "magnetisation_T": 0.008, "site_moments_μB": {"W1": -0.14, "W2": 0.18, "W3": -0.23, "W4": 0.36, "W5": -0.06, "O3": 0.04, "O5": -0.07, "O6": 0.04, "O7": 0.07, "O8": -0.06, "O11": -0.06, "O17": 0.04, "O18": 0.05, "O19": -0.09}, "spin_polarisation_at_fermi_level_percent": 18, "with_spin_orbit": {"sizes_of_spin_moments_μB": {"W": {"from": 0.07, "to": 0.34}}, "net_spin_moment_μB_per_formula_unit": 0.04}, "without_it_on_the_same_k_points": {"sizes_of_spin_moments_μB": {"W": {"from": 0.08, "to": 0.36}}, "net_spin_moment_μB_per_formula_unit": 0.07}, "list_of_orders": [{"order": "parallel spins", "energy_meV_per_magnetic_atom": -39}, {"order": "spins opposed in none of the W3–W3 pairs at 3.73 Å, none of the W4–W4 pairs at 3.74 Å, none of the W3–W3 pairs at 5.34 Å and all of the W1–W2 pairs at 5.86 Å", "energy_meV_per_magnetic_atom": -39}, {"order": "parallel spins (0.3 μB on only half of the W)", "energy_meV_per_magnetic_atom": 0}]}, "ground_state": {"method": "r²SCAN+U", "program": "dft", "energy_above_hull_meV_per_atom": 0}, "notes_on_the_results": {"notes": ["By their coarse meshes of k-points, the list's energies can be several meV off.", "The magnetic order is undecided, since the lowest states are too close to rank with confidence. One of them has a net moment of 1.8 μB per formula unit, and the values are for another. Spins are parallel out to 8.47 Å, and opposed in all of the W3–W4 pairs at 8.84 Å and in none of the W3–W3 pairs at 9.21 Å. That leaves out the W atoms with smaller moments. The pairs that O bridges at over 140° are W–O–W at 3.74 Å (164 to 177°), all parallel.", "This is the lowest state found from 17 collinear starts. The list's distances and energies, per magnetic atom, are from rougher runs with fewer k-points, on the structure relaxed from parallel spins. With the two compared states relaxed and with the full k-points, this state lies 19.1 meV per magnetic atom below the state that is the list's zero. The list leaves out further states, from +21 up. The atoms that count as magnetic here are 2/5 of the W.", "The electrons with a U may settle in several states, and this is the lowest that a search found in this cell.", "The ground state's Fermi level lies about 1.0 eV above a gap of about 1.3 eV, with 4 electrons between them for every 52 atoms.", "The crystal comes out as a metal with its U, which suits insulators: a U favours moments, and an order of charges or orbitals that would open a gap can be missed."]}}